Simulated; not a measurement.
{"formula": "Sc3FeAl3Sn2", "space_group": "P-62m", "property": "altermagnetism and spin splitting", "method": {"name": "r²SCAN", "program": "dft", "known_error": "Its classing of a given order agreed with a second analysis for all 137 antiferromagnets in our tests, so it is as sure as the calculated order and structure."}, "notes": ["The values leave out spin–orbit coupling.", "The remaining notes are on the crystal's structure and ground state.", "r²SCAN puts the magnetic metals Cr, Fe and Co too low in energy beside many of their compounds, so one that has been made can seem unstable, most of all where that element is among its competing phases.", "r²SCAN can give a metal moments that are too large, or that the real one lacks, and can choose the wrong order."], "values": {"is_altermagnet": false, "largest_spin_moment_within_a_sphere_μB": 1.52}, "structure": {"cell": {"a": 6.991, "c": 4.092}, "sites": [["Sc", "3f", 0.3812, 0, 0], ["Fe", "1a", 0, 0, 0], ["Al", "3g", 0.7799, 0, 0.5], ["Sn", "2d", "1/3", "2/3", 0.5]], "relaxed_in": "r²SCAN", "starting_structure": "a calculated one from the Alexandria database"}, "ground_state": {"method": "r²SCAN", "program": "dft", "energy_above_hull_meV_per_atom": 48, "magnetic_order": "antiferromagnetic"}, "notes_on_the_results": {"notes": ["In the calculated order, spins are opposed in all of the Fe–Fe pairs at 4.09 Å. The real crystal's pattern can be another.", "It isn't an altermagnet, since a translation takes one spin's atoms to the other's, which makes the two spins' bands the same at every k-point. None of the orders that were searched is one."]}}